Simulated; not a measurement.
{"formula": "Pb2MgTeO6", "space_group": "Fm-3m", "property": "refractive index and optical absorption", "method": {"name": "r²SCAN with spin–orbit coupling, by independent particles, with the shift that would give HSE06's gap without the coupling, and without excitons, local fields or phonons", "program": "dft", "known_error": "In our tests it missed 15 measured gaps of compounds of Tl, Pb or Bi by 0.4 eV on average, mostly too low, and eight refractive indices were 4% too high."}, "notes": ["Each transition is smeared by 0.1 eV, which limits how well an onset is placed.", "The remaining notes are on the crystal's structure and ground state.", "The gap in r²SCAN is typically 20 to 30% too narrow, by our tests.", "With spin–orbit coupling a gap in r²SCAN is usually too narrow, so it needn't be nearer the real one than the gap without."], "structure": {"cell": {"a": 7.985}, "sites": [["Pb", "8c", 0.25, 0.25, 0.25], ["Mg", "4a", 0, 0, 0], ["Te", "4b", 0.5, 0.5, 0.5], ["O", "24e", 0.2595, 0, 0]], "relaxed_in": "r²SCAN", "starting_structure": "a measured one from the Crystallography Open Database"}, "values": {"refractive_index_at_long_wavelengths": 2.27, "electronic_permittivity": 5.14, "refractive_index_at_589_nm": 2.35, "abbe_number": 21, "onset_of_direct_absorption_at_1_per_μm_eV": 3.96, "onset_above_band_gap_eV": 0.0, "onset_of_direct_absorption_at_10_per_μm_eV": 4.44, "direct_absorption_at_589_nm_per_μm": 0, "efficiency_of_an_ideal_solar_cell_0.5_μm_thick_by_direct_absorption_percent": 0.0}, "ground_state": {"method": "r²SCAN", "program": "dft", "energy_above_hull_meV_per_atom": 6, "magnetic_order": "none"}, "notes_on_the_results": {"notes": ["Every transition is moved up by 0.77 eV, which without the coupling would make the least direct gap 4.22 eV, as in HSE06. The coupling narrows r²SCAN's least direct gap by 0.26 eV, to 3.19 eV, which the shift makes 3.96 eV. The band gap is taken as 3.96 eV too, since the change in r²SCAN's would leave the one in HSE06 at 3.97 eV, above that direct gap.", "Up to 11 eV, the mean ε₂, smoothed, has peaks of 9.6 at 5.6 eV, 6.2 at 7.9 eV and 3.7 at 10.2 eV.", "Without the coupling, by the same functional and shift, absorption would reach 1 per μm at 4.36 eV, which is 0.22 eV above its band gap of 4.14 eV; the index at 589 nm would be 2.28; the Abbe number would be 26.4; a film's efficiency would be 0.0%.", "HSE06's own gap with the coupling is 3.82 eV, where this spectrum takes 3.96."]}, "run_times": {"this_property": ["r²SCAN single point (10 atoms, 7×7×7 k-mesh): 6 s on 4 vCPUs (AMD EPYC).", "HSE06 single point (10 atoms, 4×4×4 k-mesh): 7 s on 16 vCPUs (AMD EPYC).", "r²SCAN+SOC single point with band energies (10 atoms, 4×4×4 k-mesh, with a search for the band edges over many further k-points): 6 s on 16 vCPUs (AMD EPYC).", "r²SCAN+SOC single point with independent-particle optics (10 atoms, 5×5×5 k-mesh, 30×30×30 k-mesh for the optics, 58 empty bands): 16 min on 16 vCPUs (AMD EPYC).", "r²SCAN single point with independent-particle optics (10 atoms, 5×5×5 k-mesh, 30×30×30 k-mesh for the optics, 29 empty bands): 78 s on 16 vCPUs (AMD EPYC).", "r²SCAN single point with independent-particle optics (10 atoms, 5×5×5 k-mesh, 29 empty bands): 27 s on 4 vCPUs (AMD EPYC).", "Together these used 4.8 vCPU-hours."]}}